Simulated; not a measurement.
{"formula": "BaSO4", "space_group": "I4_1/amd", "property": "relaxed structure and formation energy", "method": {"name": "r²SCAN", "program": "dft", "known_error": "On oxides and halides in our tests, it missed measured formation enthalpies by 0.07 eV per atom and volumes by 1% on average. Its competing phases and elements may have used any of our builds. Put on one zero, their energies agreed within 0.13 meV per atom in nine of ten, but about one magnetic run in fifty ended in another state."}, "notes": ["The hull is built from a list of measured and predicted phases of these elements, in the same method. Most of those were relaxed by a learned potential and then loosely by DFT, which in a few left the potential's cell as it was.", "The formation energy is relative to bcc Ba, orthorhombic S₈ and O₂ molecules.", "The gap in r²SCAN is typically 20 to 30% too narrow, by our tests."], "structure": {"origin_choice": 2, "cell": {"a": 5.131, "c": 13.144}, "sites": [["Ba", "4a", 0, 0.75, 0.125], ["S", "4b", 0, 0.25, 0.375], ["O", "16h", 0, 0.0112, 0.3118]], "relaxed_in": "r²SCAN", "before_relaxation": {"source": "a calculated one from the Open Quantum Materials Database", "space_group": "I4_1/a", "origin_choice": 2, "cell": {"a": 5.15, "c": 12.893}, "sites": [["Ba", "4a", 0, 0.25, 0.125], ["S", "4b", 0, 0.25, 0.625], ["O", "16f", 0.0486, 0.0164, 0.6899]]}}, "values": {"formation_energy_eV_per_atom": -2.414, "energy_above_hull_meV_per_atom": 38, "cohesive_energy_eV_per_atom": 5.14, "band_gap_eV": 6.63, "gap_is_direct": true, "least_direct_gap_eV": 6.63, "density_g_per_cm3": 4.48, "volume_Å3_per_atom": 14.42, "magnetic_order": "none", "dimensions_of_bonding": 3, "is_polar": false, "nearest_neighbours_Å": {"S–O": 1.48, "Ba–O": 2.8}, "neighbours": {"Ba": "12 O (4 at 2.80 and 8 at 3.01 Å)", "S": "4 O at 1.48 Å", "O": "1 S at 1.48 Å and 3 Ba (1 at 2.80 and 2 at 3.01 Å)"}, "lowest_mixture_of_other_formulas": [{"formula": "Ba16(SO3)5(SO4)11", "space_group": "P1", "share_of_atoms": 0.948, "formation_energy_eV_per_atom": -2.42, "structure_is_from": "the Materials Project"}, {"formula": "O2", "space_group": "C2/m", "share_of_atoms": 0.052, "formation_energy_eV_per_atom": -0.028, "structure_is_from": "the Materials Project"}], "energy_above_that_mixture_meV_per_atom": -119}, "measured": ["Measured on BaSO4 (Pnma): cohesive energy 2929 kJ/mol (298.15 K, enthalpy of atomisation at 298 K).", "Measured on BaSO4 (Pnma): cohesive energy 2929 kJ/mol, or 5.06 eV per atom (298.15 K, enthalpy of atomisation at 298 K).", "Measured on BaSO4 (baryte, Pnma): density 4.48 g/cm³ (293 K).", "Measured on BaSO4 (Pnma): density 4.47 g/cm³ (298 K).", "Measured on BaSO4 (orthorhombic, Pnma): density 4.5 g/cm³ (298 K).", "Measured on BaSO4 (Pnma): formation enthalpy -1465 kJ/mol (298.15 K).", "Measured on BaSO4 (barite, Pnma): formation enthalpy -1465 kJ/mol (298 K).", "Measured on BaSO4 (Pnma): volume 14.46 Å³/atom (diffraction).", "Measured on BaSO4 (Pnma): volume 14.44 Å³/atom (293 K, diffraction).", "Measured on BaSO4 (Pnma): volume 14.45 Å³/atom (diffraction)."], "notes_on_the_results": {"notes": ["DFT reaches this structure both by itself and after a learned potential has taken the relaxation's first steps. No distortion of lower symmetry was looked for, except any that an order of spins or orbitals brings, so the crystal may be unstable against one.", "The crystal's relaxation began in space group I4_1/a with 12 atoms in the primitive cell, and ended within 0.03 Å of the higher symmetry of space group I4_1/amd.", "Through its 12 O, Ba shares faces with 4 Ba, edges with 4 Ba and 4 S, and corners with 4 S. Through its 4 O, S shares edges with 4 Ba, and corners with 4 Ba.", "The crystal lies 38 meV per atom above another structure of this formula, a measured one (COD 8107510) in space group Pnma. That structure has a formation energy of −2.453 eV per atom and 14.5 Å³ per atom, and is listed with 24 atoms in its primitive cell. On its own mesh of k-points, that structure's gap is 7.0 eV in r²SCAN.", "No moments survive from a start with parallel spins.", "The band gap is direct, at Γ. The conduction bands are as low at the zone-boundary point k = (0, 0, 1), to within 0.01 eV. Here k is in the reciprocal axes of the conventional cell."]}, "run_times": {"relaxation_and_ground_state": ["The learned potential PET-MAD, first guess at the structure, which DFT may not use (12 atoms): 15 s on 4 vCPUs (AMD EPYC).", "r²SCAN single point, 2 runs (12 atoms, 75 k-points, spin-polarised): 10 to 11 s each on 4 vCPUs (Intel Xeon).", "r²SCAN relaxation, 2 runs (12 atoms): 9 s (32 k-points, 5 steps) and 16 s (75 k-points, 7 steps) on 4 vCPUs (Intel Xeon).", "r²SCAN relaxation (12 atoms, 200 k-points, 2 steps): 9 s on 16 vCPUs (Intel Xeon).", "r²SCAN single point with band energies, 2 runs (12 atoms, 75 k-points): 11 s (bands at 49 k-points) and 15 s (bands at 6 k-points) on 4 vCPUs (Intel Xeon).", "Together these used 8.2 vCPU-minutes."]}}